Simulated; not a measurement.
{"series": "The intrinsic stacking fault on (1 1 1) in fcc Rh, by normal strain", "what_changes": "the normal strain", "about": "These values are gathered from the members' own records, and the series may have further members that aren't given here. A pair of members is compared in the methods that have both. The methods disagree on it if two put it in opposite orders, each by more than any stated margin, and it's otherwise too close to tell if one is within that margin. Signs are counted likewise. A percentage is null where the mean size is within the margin. Agreement between methods doesn't show that they're right.", "quantities": [{"quantity": "the fault's energy, in mJ/m²", "methods_and_checks": [{"for": ["−3% of normal strain", "+3% of normal strain"], "about": "r²SCAN relaxed a member in the DFT code, with plane waves and PAW, and any other functional is a single point on that structure, scaled to its own volume but for HSE06 and TASK. The strain lies along the normal, with the plane's lattice held. Every functional's energy is at r²SCAN's constant normal stress, and counts the work done against that, which is most of the strain's effect, so their agreement on it says little. Against measured intrinsic faults in eight fcc metals, three of them from compilations, the median error was 7% (11 mJ/m²) in r²SCAN, 9% in PBEsol and 21% in RPBE. Other stackings weren't checked, nor any hcp metal but Co. The effect of strain or of carriers hasn't been checked against measurements."}, {"for": ["none"], "about": "r²SCAN relaxed a member in the DFT code, with plane waves and PAW, and any other functional is a single point on that structure, scaled to its own volume but for HSE06 and TASK. Against measured intrinsic faults in eight fcc metals, three of them from compilations, the median error was 7% (11 mJ/m²) in r²SCAN, 9% in PBEsol and 21% in RPBE. Other stackings weren't checked, nor any hcp metal but Co."}], "members": [{"member": "−3% of normal strain", "r2SCAN": 239.0, "PBEsol": 215.0, "RPBE": 181.0, "LDA": 228.0}, {"member": "none", "r2SCAN": 248.0, "PBEsol": 224.0, "RPBE": 194.0, "LDA": 235.0}, {"member": "+3% of normal strain", "r2SCAN": 229.0, "PBEsol": 209.0, "RPBE": 175.0, "LDA": 221.0}], "agreement": {"margin": 2.0, "all methods": {"on_each_member's_sign": {"agree": 3, "disagree": 0}, "on_each_pair's_order": {"agree": 3, "disagree": 0}}, "PBEsol against r2SCAN": {"on_each_member's_sign": {"agree": 3, "disagree": 0}, "on_each_pair's_order": {"agree": 3, "disagree": 0}, "mean_difference": -22.7, "mean_absolute_difference_as_percent_of_the_mean_size": 9.5, "mean_absolute_difference_in_changes_between_members_as_percent_of_their_mean_size": 21.1}, "RPBE against r2SCAN": {"on_each_member's_sign": {"agree": 3, "disagree": 0}, "on_each_pair's_order": {"agree": 3, "disagree": 0}, "mean_difference": -55.3, "mean_absolute_difference_as_percent_of_the_mean_size": 23.2, "mean_absolute_difference_in_changes_between_members_as_percent_of_their_mean_size": 21.1}, "LDA against r2SCAN": {"on_each_member's_sign": {"agree": 3, "disagree": 0}, "on_each_pair's_order": {"agree": 3, "disagree": 0}, "mean_difference": -10.7, "mean_absolute_difference_as_percent_of_the_mean_size": 4.5, "mean_absolute_difference_in_changes_between_members_as_percent_of_their_mean_size": 26.3}}}]}